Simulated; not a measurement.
{"formula": "Li4Sr3Sb4", "space_group": "Immm", "property": "orbital make-up of the electronic states", "method": {"name": "r²SCAN+rVV10, with Löwdin's projections of the states", "program": "our DFT code", "known_error": "In our tests on 61 crystals, our DFT code and VASP agreed within 0.05 eV on a centre and 1 point on a share nine times in ten, but another choice of orbitals often changes a share by 10 to 60% of itself, and typically moves a centre by 0.1 eV, or by 0.3 for an early metal's d and 0.7 for a metal's p."}, "notes": ["Our DFT code projects the states on free atoms' orbitals, made orthogonal by Löwdin's method, and our own script averages over energy, so counts and shares are approximate.", "A shell's centre is the mean energy of the middle 80% of its filled states, over all its element's atoms, and its marks are the means around their 10% and 90% points. Its count includes its share of the bonds, so a formally empty shell has one too.", "Energies are from the Fermi level, and states are counted down to −17 eV. A shell may have gaps between its marks, so its centre is a mean and needn't be a level. Weight in a distant band can pull a mark far out, and the centre too.", "Densities of states are of both spins, and are converged to about 5%, except beside narrow peaks and in dips. Those at the Fermi level are averaged over about 0.1 eV, so beside a steep edge they take in its tail.", "The rest of the states lies in shells that aren't named, such as most elements' outer s, or in no orbital, as between the atoms. Most metals' empty p shells aren't projected on, so their neighbours' counts and shares take in part of that weight.", "The empty d shell of Sr is projected on for the shares, and not for the counts.", "The d shell of Sr is wide enough to take in part of the neighbours' states, so its weight at the Fermi level can be too high.", "These states are calculated without spin–orbit coupling, which would split Sb 5p."], "structure": {"cell": {"a": 4.808, "b": 7.471, "c": 15.8}, "sites": [["Li", "8l", 0, 0.3065, 0.3241], ["Sr", "2a", 0, 0, 0], ["Sr", "4j", 0.5, 0, 0.3694], ["Sb", "4h", 0, 0.1904, 0.5], ["Sb", "4i", 0, 0, 0.2134]], "relaxed_in": "r²SCAN+rVV10", "starting_structure": "a measured one from the Crystallography Open Database"}, "values": {"filled_shells": {"Sb 5s": {"electrons_per_atom": 1.7, "centre_eV": -8.72, "lower_mark_eV": -10.2, "upper_mark_eV": -7.2}, "Sb 5p": {"electrons_per_atom": 4.7, "centre_eV": -1.88, "lower_mark_eV": -3.3, "upper_mark_eV": -0.7}}, "states_at_the_fermi_level_per_eV_per_atom": 0.096, "mean_states_per_eV_per_atom_in_ranges_from_the_fermi_level": {"−1.5 to 0 eV": 0.51, "−0.3 to 0 eV": 0.15, "0 to 0.3 eV": 0.068, "0 to 1.5 eV": 0.094}, "shares_at_the_fermi_level_percent": {"Sb 5p": 67, "Sr 4d": 24, "Sb 5s": 4, "the rest": 5}, "states_at_the_fermi_level_per_eV_per_atom_of_its_element": {"Sr 4d": 0.085, "Sb 5s": 0.01, "Sb 5p": 0.18}}, "ground_state": {"method": "r²SCAN+rVV10", "program": "our DFT code", "energy_above_hull_meV_per_atom": 0, "magnetic_order": "none"}, "notes_on_the_results": {"notes": ["Within 1.5 eV of the Fermi level the density of states, per eV and atom and averaged over about 0.1 eV, is highest (0.97) at −1.15 eV. It stays above half of that from −2.23 to −0.83 eV, which reaches beyond those 1.5 eV. Within 1.5 eV of the Fermi level it is lowest (0.062) at +0.25 eV."]}, "run_times": {"this_property": ["Our DFT code, r²SCAN+rVV10 single point with density of states, 2 runs (11 atoms, 8×8×8 k-mesh, 14×14×14 k-mesh for the density of states): 55 s each on 16 vCPUs (AMD EPYC).", "Of these, the runs added for the analysis of the shells (methods run: r²SCAN+rVV10) used 15 vCPU-minutes.", "Of these, the runs added for the analysis of the Fermi level (methods run: r²SCAN+rVV10) used 15 vCPU-minutes.", "A calculation may also rest on runs that weren't added for it."]}}